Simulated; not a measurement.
{"formula": "Y2SnF8", "space_group": "C2/m", "property": "relaxed structure and formation energy", "method": {"name": "r²SCAN", "program": "dft", "known_error": "On oxides and halides in our tests, it missed measured formation enthalpies by 0.07 eV per atom and volumes by 1% on average. Its competing phases and elements may have used any of our builds. Put on one zero, their energies agreed within 0.13 meV per atom in nine of ten, but about one magnetic run in fifty ended in another state."}, "notes": ["A learned potential took the relaxation's first steps, and DFT finished it. No distortion of lower symmetry was looked for, except any that an order of spins or orbitals brings, so the crystal may be unstable against one.", "The values with spin–orbit coupling rest on a further run, with no atom moved. All the others leave it out.", "The hull is built from a list of measured and predicted phases of these elements, in the same method. Most of those were relaxed by a learned potential and then loosely by DFT, which in a few left the potential's cell as it was.", "In our tests the cohesive energies of 22 transition metals missed by 0.4 eV per atom on average, and a compound carries its elements' errors in proportion.", "A label such as F1 counts that element's sites, in the structure's order.", "The formation energy is relative to hcp Y (ferromagnetic in r²SCAN, unlike the real metal; the moments lower that metal by about 40 meV per Y atom), grey Sn and F₂ molecules.", "Our list of phases has no other structure of this formula, so none was compared.", "The gap of a halide in r²SCAN is typically 25 to 35% too narrow, by our tests."], "caution": "Some of these results are doubtful; see the notes after them.", "structure": {"cell": {"a": 6.895, "b": 10.223, "c": 4.235, "beta": 102.14}, "sites": [["Y", "4g", 0, 0.3207, 0], ["Sn", "2c", 0, 0, 0.5], ["F", "4h", 0, 0.246, 0.5], ["F", "4i", 0.3792, 0, 0.7074], ["F", "8j", 0.191, 0.1364, 0.0766]], "relaxed_in": "r²SCAN", "before_relaxation": {"source": "a calculated one from the Alexandria database", "space_group": "C2/m", "cell": {"a": 6.985, "b": 10.34, "c": 4.296, "beta": 101.9}, "sites": [["Y", "4g", 0, 0.3206, 0], ["Sn", "2c", 0, 0, 0.5], ["F", "4h", 0, 0.2463, 0.5], ["F", "4i", 0.3788, 0, 0.7103], ["F", "8j", 0.1908, 0.1371, 0.0767]]}}, "values": {"formation_energy_eV_per_atom": -3.852, "energy_above_hull_meV_per_atom": 66, "cohesive_energy_eV_per_atom": 5.54, "band_gap_eV": 5.19, "gap_is_direct": false, "least_direct_gap_eV": 5.25, "density_g_per_cm3": 5.1, "volume_Å3_per_atom": 13.27, "magnetic_order": "none", "formation_energy_with_spin_orbit_eV_per_atom": -3.849, "band_gap_with_spin_orbit_eV": 5.12, "least_direct_gap_with_spin_orbit_eV": 5.18, "dimensions_of_bonding": 3, "is_polar": false, "nearest_neighbours_Å": {"Y–F": 2.25, "Sn–F": 2.51}, "neighbours": {"Y": "8 F at 2.25 to 2.28 Å [YF₈ square antiprism]", "Sn": "12 F at 2.51 to 2.88 Å [SnF₁₂ cuboctahedron]", "F1": "2 Y at 2.25 Å (140° apart) and 1 Sn at 2.51 Å", "F2": "2 Y at 2.27 Å (108° apart) and 1 Sn at 2.58 Å", "F3": "2 Y at 2.26 and 2.28 Å (111° apart) and 2 Sn at 2.81 and 2.88 Å"}, "shortest_distances_of_other_pairs_Å": {"Y–Y": 3.67, "Y–Sn": 3.9}, "lowest_mixture_of_other_formulas": [{"formula": "YF3", "space_group": "Pnma", "share_of_atoms": 0.727, "formation_energy_eV_per_atom": -4.486, "structure_is_from": "the Materials Project"}, {"formula": "SnF2", "space_group": "Pbcn", "share_of_atoms": 0.273, "formation_energy_eV_per_atom": -2.406, "structure_is_from": "our own calculations"}], "energy_above_that_mixture_meV_per_atom": 66}, "notes_on_the_results": {"notes": ["In a separate calculation of its elastic constants at 0 K, a strain lowered the structure's energy, so it came out mechanically unstable. These values are for it undistorted.", "Through its 8 F, Y shares faces with 2 Sn, edges with 3 Y and 2 Sn, and corners with 2 Y and 2 Sn. Through its 12 F, Sn shares faces with 4 Y and 2 Sn, edges with 4 Y, and corners with 4 Y.", "The SnF₂ in the mixture lies 4 meV per atom below a measured form, which is in space group C2/c (COD 1523455).", "No moments survive from a start with parallel spins.", "The band gap is indirect, from a point near k = (0.04, 1, 0.18) to the zone-boundary point k = (0, 0, 0.5). The least direct gap lies at the zone-boundary point k = (0, 0, 0.5). Here k is in the reciprocal axes of the conventional cell."]}, "run_times": {"relaxation_and_ground_state": ["The learned potential PET-MAD, first guess at the structure, which DFT may not use (11 atoms): 13 s on 4 vCPUs (AMD EPYC).", "r²SCAN single point, 2 runs (11 atoms): 6 s (45 k-points) and 11 s (80 k-points, spin-polarised) on 4 vCPUs (AMD EPYC).", "r²SCAN relaxation (11 atoms, 80 k-points, 6 steps): 15 s on 4 vCPUs (AMD EPYC).", "r²SCAN relaxation (11 atoms, 288 k-points, 2 steps): 7 s on 16 vCPUs (Intel Xeon).", "r²SCAN single point with band energies (11 atoms, 80 k-points, bands at 130 k-points): 7 s on 16 vCPUs (Intel Xeon).", "r²SCAN single point with band energies, 2 runs (11 atoms, 80 k-points): 9 s (bands at 31 k-points) and 9 s (bands at 29 k-points) on 4 vCPUs (AMD EPYC).", "r²SCAN+SOC single point with band energies (11 atoms, 45 k-points, bands at 13 k-points): 7 s on 16 vCPUs (AMD EPYC).", "Together these used 9.8 vCPU-minutes."]}}